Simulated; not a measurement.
{"formula": "TaW2Mo", "space_group": "Immm", "property": "relaxed structure and formation energy", "method": {"name": "r²SCAN", "program": "dft", "known_error": "On alloys and other crystals with few anions or none in our tests, it missed measured formation enthalpies by 0.05 eV per atom and volumes by 1.5% on average. Its competing phases and elements may have used one too. Put on one zero, their energies agreed within 0.13 meV per atom in nine of ten, but about one magnetic run in fifty ended in another state."}, "notes": ["A learned potential took the relaxation's first steps, and DFT finished it. No distortion of lower symmetry was looked for, except any that an order of spins or orbitals brings, so the crystal may be unstable against one.", "The values with spin–orbit coupling rest on a further run, with no atom moved. All the others leave it out.", "The hull is built from a list of measured and predicted phases of these elements, in the same method. Most of those were relaxed by a learned potential and then loosely by DFT, which in a few left the potential's cell as it was.", "In our tests the cohesive energies of 22 transition metals missed by 0.4 eV per atom on average, and a compound carries its elements' errors in proportion.", "The states at the Fermi level are averaged over about 0.1 eV.", "The formation energy is relative to bcc Ta, bcc W and bcc Mo.", "Our list of phases has no other structure of this formula, so none was compared."], "structure": {"cell": {"a": 3.189, "b": 4.493, "c": 9.076}, "sites": [["Ta", "2a", 0, 0, 0], ["W", "4j", 0.5, 0, 0.2541], ["Mo", "2c", 0.5, 0.5, 0]], "relaxed_in": "r²SCAN", "before_relaxation": {"source": "a calculated one from the Alexandria database", "space_group": "Immm", "cell": {"a": 3.205, "b": 4.512, "c": 9.109}, "sites": [["Ta", "2a", 0, 0, 0], ["W", "4j", 0.5, 0, 0.2536], ["Mo", "2c", 0.5, 0.5, 0]]}}, "values": {"formation_energy_eV_per_atom": -0.12, "energy_above_hull_meV_per_atom": 6, "cohesive_energy_eV_per_atom": 7.5, "band_gap_eV": 0.0, "states_at_fermi_level_per_eV_per_atom": 0.38, "unenhanced_sommerfeld_coefficient_mJ_per_K2_per_mol_of_atoms": 0.9, "density_g_per_cm3": 16.46, "volume_Å3_per_atom": 16.26, "magnetic_order": "none", "formation_energy_with_spin_orbit_eV_per_atom": -0.119, "band_gap_with_spin_orbit_eV": 0.0, "states_at_fermi_level_with_spin_orbit_per_eV_per_atom": 0.38, "dimensions_of_bonding": 3, "is_polar": false, "nearest_neighbours_Å": {"W–Mo": 2.74, "Ta–Mo": 2.76}, "neighbours": {"Ta": "4 Mo at 2.76 Å, 8 W (4 at 2.80 and 4 at 3.17 Å) and 2 Ta at 3.19 Å", "W": "4 Mo (2 at 2.74 and 2 at 3.22 Å), 6 W (4 at 2.76 and 2 at 3.19 Å) and 4 Ta (2 at 2.80 and 2 at 3.17 Å)", "Mo": "8 W (4 at 2.74 and 4 at 3.22 Å), 4 Ta at 2.76 Å and 2 Mo at 3.19 Å"}, "lowest_mixture_of_other_formulas": [{"formula": "TaW5", "space_group": "Cmmm", "share_of_atoms": 0.387, "formation_energy_eV_per_atom": -0.076, "structure_is_from": "Alexandria"}, {"formula": "Ta3W2Mo3", "space_group": "Immm", "share_of_atoms": 0.323, "formation_energy_eV_per_atom": -0.181, "structure_is_by_analogy": true}, {"formula": "Ta2W3Mo4", "space_group": "P-3m1", "share_of_atoms": 0.29, "formation_energy_eV_per_atom": -0.131, "structure_is_from": "Alexandria"}], "energy_above_that_mixture_meV_per_atom": 6}, "notes_on_the_results": {"notes": ["The relaxed crystal is itself among the listed phases, one from Alexandria.", "No lower state came from starting with parallel spins."]}, "run_times": {"relaxation_and_ground_state": ["The learned potential PET-MAD, first guess at the structure, which DFT may not use (4 atoms): 12 s on 4 vCPUs (AMD EPYC).", "r²SCAN single point, 4 runs (4 atoms): from 8 s (480 k-points, light settings) to 10 s (480 k-points, spin-polarised, light settings) on 4 vCPUs, summing to 36 s.", "r²SCAN relaxation (4 atoms, 512 k-points, 6 steps): 16 s on 4 vCPUs (AMD EPYC).", "r²SCAN relaxation (4 atoms, 3,456 k-points, 7 steps): 19 s on 16 vCPUs (AMD EPYC).", "r²SCAN single point with band energies (4 atoms, 648 k-points, bands at 520 k-points): 26 s on 4 vCPUs (Intel Xeon).", "r²SCAN single point with density of states (4 atoms, 3,087 k-points): 9 s on 16 vCPUs (AMD EPYC).", "r²SCAN+SOC single point with density of states (4 atoms, 3,087 k-points): 22 s on 16 vCPUs (AMD EPYC).", "Together these used 19 vCPU-minutes."]}}